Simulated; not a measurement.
{"formula": "Ba2Sn3Bi2", "space_group": "C2/m", "property": "Mössbauer parameters", "of": {"nucleus": "119Sn"}, "method": {"name": "r²SCAN+rVV10", "program": "dft", "known_error": "In our tests its isomer shifts missed 27 measured ones by 0.12 mm/s on average, and its splittings were typically a quarter off, and too large for tin(II)."}, "notes": ["The parameters are for atoms at rest. Velocities are for the γ ray of 23.87 keV. The splitting has the sign of eQVzz, for the excited level's tabulated quadrupole moment Q of −132 mb (Stone, IAEA, INDC(NDS)-0833, 2021). A site's number counts its element's sites in the structure's order.", "The isomer shift is against CaSnO₃ or SnO₂, from the density at the nucleus by a straight line that is fitted to the measured shifts of 27 sites. How well it ranks similar crystals hasn't been tested.", "Spin–orbit coupling is left out, which can move the gradients at and beside Sn and Bi. In our tests it moved some heavy elements' by next to nothing, and Bi's in Bi₂Se₃ by over half."], "values": {"sites": {"Sn1": {"isomer_shift_mm_per_s": 2.54, "quadrupole_splitting_mm_per_s": 1.97, "Vzz_1e21_V_per_m2": -23.7, "asymmetry": 0.17, "Vzz_axis": "at 68° to its shortest bond (to Sn)"}, "Sn2": {"isomer_shift_mm_per_s": 2.56, "quadrupole_splitting_mm_per_s": 0.63, "Vzz_1e21_V_per_m2": -7.54, "asymmetry": 0.23, "Vzz_axis": "at 17° to its shortest bond (to Sn)"}}, "mean_isomer_shift_mm_per_s": 2.55}, "structure": {"cell": {"a": 12.193, "b": 5.445, "c": 7.473, "beta": 102.65}, "sites": [["Ba", "4i", 0.3489, 0, 0.2323], ["Sn", "2a", 0, 0, 0], ["Sn", "4i", 0.0992, 0, 0.4183], ["Bi", "4i", 0.3599, 0, 0.753]], "relaxed_in": "r²SCAN+rVV10", "starting_structure": "a calculated one from the Alexandria database"}, "ground_state": {"method": "r²SCAN+rVV10", "program": "dft", "energy_above_hull_meV_per_atom": 94, "magnetic_order": "none"}, "notes_on_the_results": {"notes": ["By Löwdin's projections, Sn1's valence shell holds 1.61 s and 2.60 p electrons, of which the p orbital along the axis of Vzz holds 1.11 electrons, and the two across it 0.75 each on average; Sn2's valence shell holds 1.54 s and 2.49 p electrons, of which the p orbital along the axis of Vzz holds 0.86 electrons, and the two across it 0.81 each on average. These counts move charge from anions to cations, so they compare only between sites with like neighbours, and to about 0.03 electron. In our tests such counts followed large changes of a gradient, but not always those of about 10%. In a few test crystals an s electron was worth about +3.6 mm/s of shift, and a p electron −0.4."]}, "run_times": {"this_property": ["r²SCAN+rVV10 single point with electric field gradients, 2 runs (7 atoms): 20 s (784 k-points) and 25 s (1,920 k-points) on 16 vCPUs (Intel Xeon).", "r²SCAN+rVV10 single point (7 atoms, 392 k-points): 22 s on 16 vCPUs (Intel Xeon).", "Together these used 18 vCPU-minutes."]}}